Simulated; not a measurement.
{"formula": "K4LiPa3Se8", "space_group": "R-3m", "property": "orbital make-up of the electronic states", "method": {"name": "r²SCAN+rVV10, with Löwdin's projections of the states", "program": "our DFT code", "known_error": "In our tests on 61 crystals, our DFT code and VASP agreed within 0.05 eV on a centre and 1 point on a share nine times in ten, but another choice of orbitals often changes a share by 10 to 60% of itself, and typically moves a centre by 0.1 eV, or by 0.3 for an early metal's d and 0.7 for a metal's p."}, "notes": ["Our DFT code projects the states on free atoms' orbitals, made orthogonal by Löwdin's method, and our own script averages over energy, so counts and shares are approximate.", "A shell's centre is the mean energy of the middle 80% of its filled states, over all its element's atoms, and its marks are the means around their 10% and 90% points. Its count includes its share of the bonds, so a formally empty shell has one too.", "Energies are from the Fermi level, and states are counted down to −12 eV, or −17 for K 3p, Pa 6d and Se 4p. A shell may have gaps between its marks, so its centre is a mean and needn't be a level. Weight in a distant band can pull a mark far out, and the centre too.", "In reality the 5f states of Pa are much changed by spin–orbit coupling and by correlation, which are left out, so their figures are only a rough guide.", "Densities of states are of both spins, and are converged to about 5%, except beside narrow peaks and in dips. Those at the Fermi level are averaged over about 0.1 eV, so beside a steep edge they take in its tail.", "The empty d shell of K isn't projected on, though those of Ca, Sr and Ba are. So the other atoms' figures take in part of that weight, and can read up to about a fifth higher than they would beside one of those three.", "The rest of the states lies in shells that aren't named, such as most elements' outer s, or in no orbital, as between the atoms. Most metals' empty p shells aren't projected on, so their neighbours' counts and shares take in part of that weight.", "The d shell of Pa is wide enough to take in part of the neighbours' states, so its weight in the filled states and at the Fermi level can be too high.", "These states are calculated without spin–orbit coupling, which would split Se 4p.", "The remaining notes are on the crystal's structure and ground state.", "Few compounds of Pa have been made, so a missing competing phase is likelier than usual.", "A partly filled 5f shell has several states in r²SCAN, and a calculation can end in one that is up to 0.1 eV per atom above the lowest, with another gap and another ranking of the magnetic orders.", "r²SCAN puts the filled 5f levels of protactinium too high and the empty ones too low, which can close a gap, and then makes its magnetic order unreliable.", "r²SCAN+rVV10 can give a metal moments that are too large, or that the real one lacks, and can choose the wrong order."], "caution": "The crystal's structure or ground state is in some doubt; see the notes after the results.", "structure": {"cell": {"a": 8.394, "c": 22.807}, "sites": [["K", "3a", 0, 0, 0], ["K", "9e", 0.5, 0, 0], ["Li", "3b", 0, 0, 0.5], ["Pa", "9d", 0.5, 0, 0.5], ["Se", "6c", 0, 0, 0.238], ["Se", "18h", 0.1643, 0.8357, 0.0973]], "relaxed_in": "r²SCAN+rVV10", "starting_structure": "a calculated one from the Alexandria database"}, "values": {"filled_shells": {"K 3p": {"electrons_per_atom": 6.0, "centre_eV": -15.07, "lower_mark_eV": -15.3, "upper_mark_eV": -14.7}, "Pa 6d": {"electrons_per_atom": 2.4, "centre_eV": null, "lower_mark_eV": null, "upper_mark_eV": -2.3}, "Pa 5f": {"electrons_per_atom": 1.8, "centre_eV": -1.09, "lower_mark_eV": -3.3, "upper_mark_eV": -0.1}, "Se 4p": {"electrons_per_atom": 4.7, "centre_eV": -3.43, "lower_mark_eV": -4.6, "upper_mark_eV": -2.5}}, "states_at_the_fermi_level_per_eV_per_atom": 0.41, "mean_states_per_eV_per_atom_in_ranges_from_the_fermi_level": {"−1.5 to 0 eV": 0.17, "−0.3 to 0 eV": 0.83, "0 to 0.3 eV": 0.32, "0 to 1.5 eV": 1.2}, "shares_at_the_fermi_level_percent": {"Pa 5f": 65, "Pa 6d": 25, "Se 4p": 5, "the rest": 4}, "states_at_the_fermi_level_per_eV_per_atom_of_its_element": {"Pa 6d": 0.55, "Pa 5f": 1.43, "Se 4p": 0.045}}, "ground_state": {"method": "r²SCAN+rVV10", "program": "our DFT code", "energy_above_hull_meV_per_atom": 34, "magnetic_order": "ferromagnetic", "kind_of_order_is_decided_in_this_method": false}, "notes_on_the_results": {"notes": ["Part of Pa 6d lies far down, among the s bands, which pull its lower mark down to −13.4 eV, and can pull its centre too, which comes out at −4.96 eV, so neither is given as a value.", "Within 1.5 eV of the Fermi level the density of states, per eV and atom and averaged over about 0.1 eV, is highest (2.87) at +1.35 eV. Unaveraged, it is under 0.002, as in a gap or a very light band, from about −2.18 to −0.33 eV.", "The remaining notes are on the crystal's structure and ground state.", "The ground state's moments on protactinium are the spins alone, without the orbital moments that spin–orbit coupling brings. The real moments on protactinium, and their order, may be quite different, or they may vanish.", "The magnetic order is undecided, since the lowest states are too close to rank with confidence."]}, "run_times": {"this_property": ["Our DFT code, r²SCAN+rVV10 single point with density of states (16 atoms, 5×5×5 k-mesh, 10×10×10 k-mesh for the density of states, spin-polarised): 3.2 min on 16 vCPUs (Intel Xeon)."]}}